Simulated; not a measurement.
{"material": "amorphous SiO₂/largely crystalline HfO₂ with an oxide layer of 50% B and 50% Mg", "family": "dipole layers between amorphous silica and largely crystalline hafnia", "design": {"dopant": "Mg", "codopant": "B", "share": 50}, "added_cations_1e14_per_cm2": {"B": 3.63, "Mg": 3.63}, "method": "Learned potentials made this structure. NEP89 quenched the two films, and PET-MAD relaxed them, and then, with every mass set to 25 u, melted the middle of the stack at 5000 K, held it at 3200 K for 4.5 ps, cooled it to 1400 K in 9 ps and then to 100 K, and relaxed it. r²SCAN at 500 eV (PAW, Γ point, dipole correction) then relaxed it for up to 12 steps, towards 0.12 eV/Å. Atoms tagged 0 stayed where the potentials put them, and those tagged 2 moved as one body. The undoped stacks' and crystalline oxides' values were calculated beforehand in the DFT code, with the same PAW files. A threshold shift is the vacuum step of a blank, which is the same stack with a layer of HfO₂, less this stack's.", "check_against_measurements": "This method missed its check: for six elements, differences between mean shifts were 0.32 V off, where 0.25 was allowed and predicting no change gives 0.44. That supports a large change's direction, and not its size. The other quantities are unchecked.", "limits": "There is no silicon channel, gate metal or fixed charge, and the layer was put at the interface by hand. The potentials have no explicit long-range electrostatics. PET-MAD's energies favour large dipoles more than r²SCAN's do, so it probably exaggerates differences between layers. The slab's free faces can set its gap. The melt's height is fixed by an assumed volume for each oxide, which the added thickness mostly repeats.", "note": "This is one small glass. Its step scatters from glass to glass by 0.6 to 1.2 V, depending on the layer, so only the mean of many is a prediction. A state's shares are as the DFT code divides it among the atoms, and another division would give other shares.", "zero_of_the_shifts": "The blank only adds HfO₂ to HfO₂, which should shift nothing, yet its vacuum step lies 0.26 ± 0.05 V from that of the stack with no layer, for an unknown cause. So the zero of these shifts is unsure by about that much, and those from the blank were mostly more negative than the measured ones. This layer's mean shift is negative from the blank and positive from the stack with no layer, so the calculation doesn't show which way it moves a threshold.", "threshold_shift_of_all_cells_V": {"mean": -0.23, "standard_error": 0.079, "cells": 127, "mean_from_the_stack_with_no_layer": 0.039}, "r2SCAN": {"vacuum_step_hafnia_less_silica_eV": -2.226, "slab_gap_eV": 3.486, "highest_filled_state_shares": {"O": 0.94, "Si": 0.0, "Hf": 0.0, "B": 0.03, "Mg": 0.02}, "lowest_empty_state_shares": {"O": 0.4, "Si": 0.0, "Hf": 0.6, "B": 0.0, "Mg": 0.0}, "threshold_shift_V": 0.95, "largest_force_left_eV_per_angstrom": 0.084, "dopants": {"B": {"effective_coordination_number": 2.9, "oxygen_bond_angstrom": 1.361, "share_of_its_oxygens_on_Si": 0.58, "share_of_its_oxygens_on_Hf": 0.25}, "Mg": {"effective_coordination_number": 4.38, "oxygen_bond_angstrom": 2.006, "share_of_its_oxygens_on_Si": 0.42, "share_of_its_oxygens_on_Hf": 0.42}}, "Si_O_Si_bridges": 42, "oxygens_on_one_Si": 12, "O_O_bonds": 0}, "structure_from_the_learned_potentials": {"cell_angstrom": [10.5, 10.5, 28.0], "elements": "O O O O O O Si O Si Si Si O O O O O Si Si Si O O O O O O Si Si Si O O O Si O O O O Si O O O O Si O O O O Si Si O O Si Si O O Si O O O O O Si Si Si Si O O O Si O O O Si O O Hf O O Hf Hf Hf O O O Hf O O O O Hf O O O Hf O O Hf O O O O Hf O Hf O O Hf O O O O O O Hf Hf Hf O Hf Hf O O O Hf Hf O Hf O O O Hf O Hf O O O O O O O O Hf Hf O O Hf B Mg Mg O O O O Mg O B O Mg O O B B O O", "tags": "010001100100101110101101100111011110100001101111011100001100000110101010222211121121122122122121222111221222211122111111122211121211212121222211111111111111111111", "positions_angstrom": [[2.609, 7.785, 8.039], [6.879, 5.269, 11.133], [5.663, 5.964, 8.256], [4.306, 8.141, 6.091], [8.296, 1.01, 5.927], [7.315, 7.779, 11.884], [8.176, 1.567, 10.317], [8.242, 5.737, 7.251], [5.286, 4.387, 8.19], [10.27, 4.841, 11.547], [10.488, 8.053, 6.205], [6.395, 3.799, 7.18], [4.478, 6.892, 15.998], [2.153, 3.563, 5.471], [5.073, 3.946, 9.721], [1.545, 9.959, 8.433], [5.496, 6.426, 14.815], [8.825, 5.439, 5.764], [1.308, 8.38, 8.763], [3.838, 4.085, 7.528], [4.891, 0.742, 10.214], [1.121, 9.888, 12.955], [0.274, 1.742, 5.76], [7.043, 2.677, 10.424], [3.894, 2.187, 18.627], [6.728, 1.001, 6.258], [0.624, 3.317, 6.005], [4.155, 10.435, 11.433], [7.833, 7.008, 9.458], [0.078, 0.053, 10.521], [6.477, 1.127, 7.885], [5.895, 0.205, 9.073], [0.96, 5.116, 12.596], [7.405, 0.171, 9.869], [5.566, 3.487, 12.394], [6.797, 8.0, 7.275], [0.232, 3.207, 9.072], [1.538, 8.068, 5.687], [9.853, 0.628, 7.955], [2.889, 5.972, 6.015], [6.051, 10.086, 5.834], [1.184, 9.627, 11.317], [1.299, 1.989, 9.246], [4.785, 4.361, 5.111], [5.41, 7.516, 13.642], [0.383, 4.449, 10.085], [6.091, 8.556, 12.6], [0.565, 0.565, 9.043], [9.567, 6.902, 5.467], [9.309, 2.449, 9.481], [2.027, 4.275, 13.467], [7.843, 6.556, 11.003], [9.976, 4.324, 5.435], [4.895, 9.647, 8.155], [7.15, 6.618, 8.068], [6.222, 2.207, 5.274], [4.935, 8.993, 11.53], [1.104, 8.226, 10.393], [7.487, 4.775, 5.002], [0.604, 3.731, 7.559], [3.409, 4.463, 5.994], [5.507, 8.925, 6.837], [6.265, 3.812, 5.56], [6.135, 3.854, 10.935], [2.647, 10.167, 10.94], [0.049, 7.833, 7.856], [9.37, 3.618, 12.083], [2.859, 7.511, 6.455], [9.344, 6.149, 11.434], [9.984, 9.557, 5.856], [6.544, 9.885, 13.344], [9.77, 0.587, 6.348], [8.929, 3.551, 20.984], [1.936, 8.802, 20.991], [7.18, 10.216, 21.47], [3.68, 1.156, 22.998], [0.303, 4.61, 19.207], [3.47, 0.572, 17.364], [1.975, 3.175, 18.846], [5.431, 2.303, 22.572], [1.817, 6.84, 17.41], [5.458, 4.816, 17.431], [3.685, 8.847, 22.95], [0.21, 0.558, 17.636], [3.639, 4.681, 19.353], [1.932, 6.08, 21.182], [7.182, 6.407, 22.994], [0.162, 9.884, 19.32], [7.181, 4.966, 21.468], [1.932, 3.552, 20.987], [7.035, 2.222, 18.516], [5.434, 3.549, 20.985], [3.681, 10.215, 21.473], [8.99, 7.117, 17.314], [8.931, 8.8, 20.988], [7.285, 5.886, 17.414], [0.183, 6.407, 22.996], [5.43, 0.829, 21.184], [7.182, 1.157, 22.994], [0.117, 7.381, 19.185], [0.017, 5.909, 17.669], [2.376, 5.044, 14.883], [8.93, 2.304, 22.569], [3.683, 3.598, 22.944], [3.611, 9.958, 19.343], [1.934, 7.551, 22.574], [1.932, 0.83, 21.183], [0.181, 1.158, 22.996], [3.683, 6.405, 22.994], [1.886, 9.727, 17.375], [8.823, 4.594, 17.436], [0.424, 4.398, 16.099], [0.181, 10.217, 21.472], [3.682, 4.966, 21.468], [8.876, 8.522, 18.848], [8.97, 9.844, 17.331], [5.451, 3.496, 18.93], [3.699, 5.984, 17.542], [7.197, 4.669, 19.377], [3.864, 7.498, 18.84], [5.118, 4.975, 14.179], [5.432, 7.552, 22.57], [1.932, 2.303, 22.572], [0.181, 8.848, 22.947], [5.429, 8.893, 18.929], [1.781, 1.824, 17.281], [3.763, 0.833, 15.482], [8.931, 0.827, 21.182], [1.906, 8.414, 18.888], [5.43, 8.801, 20.985], [7.386, 0.644, 17.229], [7.244, 9.942, 19.344], [5.432, 6.078, 21.179], [9.205, 1.888, 17.093], [7.179, 8.849, 22.944], [1.538, 2.8, 13.885], [7.182, 3.6, 22.946], [6.882, 7.49, 18.61], [0.178, 3.599, 22.943], [0.181, 4.967, 21.469], [8.932, 7.552, 22.573], [8.932, 6.079, 21.182], [6.926, 0.953, 15.419], [8.927, 3.178, 18.81], [4.695, 4.276, 13.102], [8.13, 0.36, 13.873], [2.416, 0.994, 14.012], [9.496, 9.567, 14.066], [3.414, 4.278, 12.646], [8.647, 1.348, 11.884], [0.179, 2.078, 19.146], [10.481, 2.515, 15.205], [6.939, 6.278, 15.524], [9.066, 2.432, 12.673], [5.445, 10.237, 17.433], [5.315, 0.537, 14.353], [9.06, 2.191, 13.979], [4.044, 0.712, 12.836], [1.76, 4.548, 15.979], [0.174, 10.105, 14.093], [2.5, 4.319, 17.132], [0.689, 0.482, 15.064]]}, "structure_after_r2SCAN": {"cell_angstrom": [10.5, 10.5, 28.0], "elements": "O O O O O O Si O Si Si Si O O O O O Si Si Si O O O O O O Si Si Si O O O Si O O O O Si O O O O Si O O O O Si Si O O Si Si O O Si O O O O O Si Si Si Si O O O Si O O O Si O O Hf O O Hf Hf Hf O O O Hf O O O O Hf O O O Hf O O Hf O O O O Hf O Hf O O Hf O O O O O O Hf Hf Hf O Hf Hf O O O Hf Hf O Hf O O O Hf O Hf O O O O O O O O Hf Hf O O Hf B Mg Mg O O O O Mg O B O Mg O O B B O O", "tags": "010001100100101110101101100111011110100001101111011100001100000110101010222211121121122122122121222111221222211122111111122211121211212121222211111111111111111111", "positions_angstrom": [[2.609, 7.785, 8.039], [6.914, 5.2, 11.124], [5.663, 5.964, 8.256], [4.306, 8.141, 6.091], [8.296, 1.01, 5.927], [7.32, 7.7, 11.868], [8.173, 1.527, 10.256], [8.242, 5.737, 7.251], [5.286, 4.387, 8.19], [10.266, 4.752, 11.571], [10.488, 8.053, 6.205], [6.395, 3.799, 7.18], [4.57, 6.601, 15.989], [2.153, 3.563, 5.471], [5.057, 3.948, 9.719], [1.542, 9.946, 8.442], [5.528, 6.204, 14.73], [8.825, 5.439, 5.764], [1.304, 8.366, 8.751], [3.838, 4.085, 7.528], [4.915, 0.681, 10.235], [1.097, 9.747, 12.934], [0.274, 1.742, 5.76], [7.056, 2.655, 10.266], [3.978, 1.71, 18.55], [6.728, 1.001, 6.258], [0.624, 3.317, 6.005], [4.16, 10.347, 11.418], [7.865, 6.962, 9.458], [0.09, 0.04, 10.527], [6.477, 1.127, 7.885], [5.9, 0.186, 9.058], [0.969, 4.908, 12.635], [7.416, 0.119, 9.828], [5.62, 3.339, 12.318], [6.797, 8.0, 7.275], [0.26, 3.184, 9.064], [1.538, 8.068, 5.687], [9.853, 0.628, 7.955], [2.889, 5.972, 6.015], [6.051, 10.086, 5.834], [1.177, 9.572, 11.286], [1.33, 1.97, 9.233], [4.785, 4.361, 5.111], [5.424, 7.363, 13.622], [0.397, 4.4, 10.11], [6.064, 8.423, 12.567], [0.565, 0.559, 9.04], [9.567, 6.902, 5.467], [9.354, 2.402, 9.493], [2.014, 3.962, 13.425], [7.877, 6.487, 10.993], [9.976, 4.324, 5.435], [4.895, 9.647, 8.155], [7.15, 6.618, 8.068], [6.222, 2.207, 5.274], [4.898, 8.878, 11.514], [1.089, 8.182, 10.377], [7.487, 4.775, 5.002], [0.604, 3.731, 7.559], [3.409, 4.463, 5.994], [5.507, 8.925, 6.837], [6.265, 3.812, 5.56], [6.165, 3.798, 10.878], [2.642, 10.118, 10.94], [0.049, 7.833, 7.856], [9.316, 3.558, 12.084], [2.859, 7.511, 6.455], [9.373, 6.087, 11.47], [9.984, 9.557, 5.856], [6.515, 9.755, 13.302], [9.77, 0.587, 6.348], [8.991, 3.026, 20.878], [1.998, 8.277, 20.885], [7.242, 9.69, 21.364], [3.742, 0.631, 22.892], [0.35, 4.127, 19.115], [3.529, 0.101, 17.303], [2.042, 2.697, 18.755], [5.493, 1.778, 22.466], [1.872, 6.359, 17.329], [5.524, 4.373, 17.306], [3.747, 8.322, 22.843], [0.257, 0.105, 17.507], [3.714, 4.204, 19.252], [1.995, 5.555, 21.076], [7.244, 5.881, 22.888], [0.215, 9.397, 19.195], [7.243, 4.44, 21.362], [1.994, 3.027, 20.881], [7.091, 1.748, 18.442], [5.496, 3.024, 20.879], [3.743, 9.69, 21.367], [9.05, 6.678, 17.2], [8.993, 8.275, 20.882], [7.335, 5.454, 17.252], [0.245, 5.881, 22.89], [5.492, 0.303, 21.078], [7.244, 0.632, 22.888], [0.164, 6.904, 19.096], [0.057, 5.459, 17.599], [2.418, 4.673, 14.86], [8.992, 1.778, 22.463], [3.745, 3.073, 22.837], [3.673, 9.457, 19.237], [1.996, 7.026, 22.468], [1.994, 0.305, 21.077], [0.243, 0.633, 22.89], [3.745, 5.879, 22.888], [1.946, 9.252, 17.268], [8.862, 4.155, 17.321], [0.501, 3.949, 16.081], [0.244, 9.692, 21.366], [3.744, 4.44, 21.362], [8.931, 8.074, 18.726], [9.0, 9.409, 17.216], [5.514, 3.043, 18.819], [3.77, 5.534, 17.426], [7.257, 4.188, 19.272], [3.919, 7.005, 18.759], [5.039, 4.809, 14.069], [5.494, 7.027, 22.464], [1.994, 1.778, 22.466], [0.243, 8.323, 22.841], [5.49, 8.397, 18.815], [1.859, 1.348, 17.244], [3.753, 0.466, 15.438], [8.994, 0.302, 21.075], [1.958, 7.935, 18.775], [5.492, 8.275, 20.879], [7.415, 0.219, 17.128], [7.295, 9.445, 19.247], [5.494, 5.552, 21.073], [9.254, 1.465, 16.99], [7.241, 8.324, 22.838], [1.476, 2.497, 13.825], [7.244, 3.074, 22.84], [6.936, 7.008, 18.492], [0.241, 3.074, 22.837], [0.243, 4.442, 21.363], [8.994, 7.027, 22.467], [8.994, 5.554, 21.076], [6.918, 0.756, 15.39], [8.982, 2.724, 18.698], [4.677, 4.044, 13.016], [8.09, 0.259, 13.749], [2.402, 0.718, 13.985], [9.425, 9.439, 13.955], [3.391, 3.904, 12.592], [8.562, 1.309, 11.846], [0.216, 1.603, 19.042], [10.424, 2.193, 15.191], [6.985, 5.955, 15.39], [9.006, 2.367, 12.653], [5.512, 9.76, 17.322], [5.305, 0.364, 14.329], [9.002, 2.077, 13.952], [4.051, 0.604, 12.828], [1.834, 4.104, 15.936], [0.128, 9.905, 14.042], [2.605, 3.828, 17.047], [0.654, 0.191, 15.089]]}, "run_times": ["melt and quench of 2 cells with the learned potential PET-MAD, 64 runs (162 atoms): 2,674 to 4,575 s each on 4 vCPUs (AMD EPYC, Intel Xeon).", "r²SCAN relaxation, 128 runs (162 atoms): 99 to 1,332 s each on 16 vCPUs (AMD EPYC, Intel Xeon).", "HSE06 single point, 4 runs (162 atoms): 365 to 832 s each on 16 vCPUs (AMD EPYC, Intel Xeon)."]}